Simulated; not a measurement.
{"formula": "YSeF", "space_group": "P2_1/m", "property": "point defect", "of": {"defect": "Br on Se's site", "site": ["Se", "2e", 0.1602, 0.25, 0.9885]}, "method": {"name": "r²SCAN supercell at one k-point, searched from several starting structures in PBEsol, corrected for its size, and set against HSE06's band edges", "program": "VASP 6.6.1, with our DFT code for the band edges and the permittivity, and pydefect 0.10.1 for the correction"}, "notes": ["The remaining notes are on the crystal's structure and ground state.", "The gap in r²SCAN is typically 20 to 30% too narrow, by our tests."], "caution": "Some of these results are doubtful; see the notes after them.", "values": {"host_band_gap_eV": 3.05, "stable_charges": [1, 0], "further_charges_may_be_stable": true, "transition_levels": [{"charges": "+1/0", "above_valence_band_eV": null, "below_conduction_band_eV": null}], "formation_energy_with_fermi_level_at_valence_band_top_eV": {"+1": -1.83, "0": null}, "formation_energy_with_fermi_level_in_mid_gap_eV": -0.3, "growth_for_these_energies": {"favours_the_defect": "most", "chemical_potentials_from_elements_at_0_K_eV": {"Br": -2.32, "Se": -2.5}, "in_equilibrium_with": ["the phases into which the crystal would decompose, in its place", "solid Y₂Se₃ from the Materials Project", "solid Y₃Se₄ (structure by analogy)", "solid YSeBr from Alexandria"]}, "unpaired_electrons": {"+1": 0, "0": 1}}, "structure": {"cell": {"a": 9.982, "b": 4.086, "c": 13.033, "beta": 104.73}, "sites": [["Y", "2e", 0.0389, 0.25, 0.3799], ["Y", "2e", 0.377, 0.25, 0.8864], ["Y", "2e", 0.5443, 0.25, 0.3726], ["Y", "2e", 0.8831, 0.25, 0.8609], ["Se", "2e", 0.1602, 0.25, 0.9885], ["Se", "2e", 0.3289, 0.25, 0.4819], ["Se", "2e", 0.5868, 0.25, 0.7708], ["Se", "2e", 0.7579, 0.25, 0.2642], ["F", "2e", 0.0859, 0.25, 0.2062], ["F", "2e", 0.5503, 0.25, 0.0444], ["F", "2e", 0.9128, 0.25, 0.6935], ["F", "2e", 1.0189, 0.25, 0.5501]], "relaxed_in": "r²SCAN", "starting_structure": "a calculated one from the Materials Project"}, "ground_state": {"method": "r²SCAN", "program": "our DFT code", "energy_above_hull_meV_per_atom": 12, "magnetic_order": "none"}, "notes_on_the_results": {"notes": ["Charges from +1 to −1 were calculated, in a supercell of 72 atoms whose images lie 10.0 Å apart. There, at one mean-value k-point, away from Γ, VASP relaxed twelve defect structures with PBEsol, and then, with r²SCAN, the best at each charge that the defect held. A relaxation stops, often at its first step in the second functional, once it is predicted to gain under 4 meV more in the first or 8 meV in the second, and that gain is counted. One that runs out of steps may have up to 50 meV left. The size correction (after Kumagai and Oba) uses a static permittivity of 12.8 to 13.7 by axis. Of three sites it is on the one that is lowest at a charge of +1, by 0.12 and 0.16 eV in PBEsol. Its other charges were started only there, and on another site its levels may differ. Of the four sites that Se has, only three were calculated.", "Aligned by the mean electrostatic potential, HSE06's valence-band top lies 0.29 eV below r²SCAN's, and its conduction-band bottom 0.19 eV above r²SCAN's, whose gap is 2.58 eV with the supercell's settings. Unless it is said below, a deep level stays put while those edges move, so its depth changes by that edge's shift.", "It isn't known whether the defect can turn negative.", "At a charge of +1, it has 4 Y at 2.91 to 3.09 Å and 1 F at 3.07 Å, where Se had 4 Y at 2.81 to 2.94 Å and 1 F at 3.11 Å. At a charge of 0 the defect has the localised electron. It is shared by two Y, which close from 4.14 to 3.93 Å and hold 26% and 16% of its orbital.", "These energies put the crystal 12 meV per atom above its competing phases of other formulas, which is within the functional's error, so it is taken as level with them, which narrows the chemical potentials' range or fixes them.", "The following capture's numbers are only for information, and aren't settled, since the energy of one of its two charges isn't. At a charge of 0 the defect can capture a hole from the valence-band top, which frees 2.84 eV. The atoms then move, by 2.9 amu^½ Å in mass-weighted distance, and give 0.39 eV to phonons, so the emission peaks at 2.45 eV. Of that relaxation, 0.18 eV is the correction for the cell's size, mostly for the ions' polarisation beyond it. The motion and its forces are only those within the cell. By the forces that set off that motion, the phonons' mean energy is 26 meV, and so the Huang–Rhys factor is 15. That makes the band 0.23 eV wide at half its height in the cold, and 0.35 eV at 300 K. The two states' parabolas cross 3.9 eV up, which is the classical barrier to capture without light. Any error in HSE06's gap passes into these energies.", "At a charge of −1 the extra electrons spread widely from each of the search's usual starting structures that settled in PBEsol, whose conduction band lies too low. So four distorted starting structures were relaxed again at a k-point where that band lies 0.13 eV higher. None gave a settled structure with those electrons localised in the gap. A DX centre isn't ruled out.", "At a charge of 0 the electron is loosely trapped. In our tests such ones came out up to 1.1 eV deeper than in HSE06, so that charge's energy and levels aren't settled.", "These numbers aren't settled, and are only for information. With the Fermi level at the valence-band top, the formation energy came out at 1.01 eV at a charge of 0. A localised carrier's energy is from an orbital of the distorted cell without it, and moves with its band edge from r²SCAN to HSE06. Counted from the valence-band top, the runs put the level (+1/0) at 2.84 eV.", "Br₂ and F₂ are taken as no richer than at 1000 K and 1 bar, and all else is at 0 K. With the Fermi level less than 1.83 eV above the valence-band top its energy is below zero, so it would form until it had pushed the Fermi level back.", "Only the nearest neighbours are listed, so longer bonds may be left out. HSE06 often makes so wide a gap too narrow, by a few tenths of an eV or, in the widest, by over 2 eV, so levels may lie further from one edge or both than is given, and one just inside the true gap may be missed. The edges' error also passes into the formation energies of charged states, and of those with a shallow or localised carrier."], "on_the_method": {"known_error": "Twenty donors' levels were 0.15 eV from measured ones on average, but the seven deeper than 0.1 eV were 0.4 off and the worst 1.4; formation energies were 0.5 eV off for Schottky and Frenkel pairs, nearly all in halides, and a like calculation of neutral oxygen vacancies was 0.8 eV off."}}, "run_times": {"this_property": ["Our DFT code, r²SCAN single point (24 atoms, 18 k-points): 19 s on 4 vCPUs (AMD EPYC).", "Our DFT code, HSE06 single point with band energies (24 atoms, 18 k-points, bands at 2 k-points): 4.5 min on 16 vCPUs (AMD EPYC).", "Our DFT code, r²SCAN single point with band energies (24 atoms, 36 k-points, bands at 4 k-points): 11 s on 16 vCPUs (AMD EPYC).", "Our DFT code, r²SCAN DFPT Γ-point phonons, permittivity and Born charges with their ground state (24 atoms, 36 k-points, further k-points of its own for the field's response): 3.0 min on 16 vCPUs (AMD EPYC).", "pydefect, finite-size charge corrections, 15 runs: 2 to 4 s each on 4 vCPUs, summing to 37 s.", "Its runs, timed or not, include those on the perfect crystal, and any on an element, but not those behind its hull of competing phases."]}}